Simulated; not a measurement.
{"formula": "Zr3CoC", "space_group": "Cmcm", "property": "relaxed structure and formation energy", "method": {"name": "r²SCAN", "program": "dft", "known_error": "On magnetic metals in our tests, it missed measured formation enthalpies by 0.08 eV per atom and volumes by 2% on average. Its competing phases and elements may have used any of our builds. Put on one zero, their energies agreed within 0.13 meV per atom in nine of ten, but about one magnetic run in fifty ended in another state."}, "notes": ["A learned potential took the relaxation's first steps, and DFT finished it. No distortion of lower symmetry was looked for, except any that an order of spins or orbitals brings, so the crystal may be unstable against one.", "The hull is built from a list of measured and predicted phases of these elements, in the same method. Most of those were relaxed by a learned potential and then loosely by DFT, which in a few left the potential's cell as it was.", "In our tests the cohesive energies of 22 transition metals missed by 0.4 eV per atom on average, and a compound carries its elements' errors in proportion.", "The states at the Fermi level are averaged over about 0.1 eV.", "A label such as Zr1 counts that element's sites, in the structure's order.", "Our list of phases has no other structure of this formula, so none was compared.", "r²SCAN puts the magnetic metals Cr, Fe and Co too low in energy beside many of their compounds, so one that has been made can seem unstable, most of all where that element is among its competing phases. In our tests, the formation energies of CoSb, Co₂P, Zr₂Co, HfCo₂, FeGe, FeSi and Cr₃Si lay about 0.1 to 0.2 eV per atom above measured ones, but those of Pt's alloys with Cr or Fe (CrPt₃, FePt, FePt₃ and Fe₃Pt) lay about as far below.", "r²SCAN can give a metal moments that are too large, or that the real one lacks, and can choose the wrong order."], "caution": "Some of these results are doubtful; see the notes after them.", "values": {"formation_energy_eV_per_atom": -0.501, "energy_above_hull_meV_per_atom": 70, "cohesive_energy_eV_per_atom": 6.38, "band_gap_eV": 0.0, "states_at_fermi_level_per_eV_per_atom": 0.68, "unenhanced_sommerfeld_coefficient_mJ_per_K2_per_mol_of_atoms": 1.61, "density_g_per_cm3": 6.84, "volume_Å3_per_atom": 16.74, "magnetic_order": "antiferromagnetic", "kind_of_order_is_decided_in_this_method": false, "net_moment_μB_per_formula_unit": 0.0, "dimensions_of_bonding": 3, "is_polar": false, "nearest_neighbours_Å": {"Zr–C": 2.31, "Zr–Co": 2.64}, "neighbours": {"Zr1": "2 C at 2.35 Å (142° apart), 2 Co at 2.64 Å and 10 Zr (4 at 3.26, 2 at 3.32 and 4 at 3.34 Å)", "Zr2": "2 C at 2.31 Å (92° apart), 3 Co (2 at 2.70 and 1 at 3.10 Å) and 10 Zr at 3.21 to 3.35 Å", "Co": "8 Zr (2 at 2.64, 4 at 2.70 and 2 at 3.10 Å)", "C": "6 Zr (4 at 2.31 and 2 at 2.35 Å) [CZr₆ octahedron]"}, "shortest_distances_of_other_pairs_Å": {"Co–Co": 3.32}, "lowest_mixture_of_other_formulas": [{"formula": "Zr2C", "space_group": "Fd-3m", "share_of_atoms": 0.6, "formation_energy_eV_per_atom": -0.741, "structure_is_by_analogy": true}, {"formula": "ZrCo", "space_group": "Pm-3m", "share_of_atoms": 0.4, "formation_energy_eV_per_atom": -0.318, "structure_is_from": "the Materials Project"}], "energy_above_that_mixture_meV_per_atom": 70}, "structure": {"cell": {"a": 3.319, "b": 11.338, "c": 8.896}, "sites": [["Zr", "4c", 0, 0.0677, 0.25], ["Zr", "8f", 0, 0.3681, 0.0647], ["Co", "4c", 0, 0.7491, 0.25], ["C", "4a", 0, 0, 0]], "relaxed_in": "r²SCAN", "before_relaxation": {"source": "a calculated one from the Open Quantum Materials Database", "space_group": "Cmcm", "cell": {"a": 3.325, "b": 11.281, "c": 8.895}, "sites": [["Zr", "4c", 0, 0.0696, 0.25], ["Zr", "8f", 0, 0.3669, 0.0652], ["Co", "4c", 0, 0.7492, 0.25], ["C", "4a", 0, 0, 0]]}}, "notes_on_the_results": {"notes": ["The formation energy is relative to ω-Zr (lower in r²SCAN than its usual form), ferromagnetic fcc Co (lower in r²SCAN than its usual form) and graphite.", "The magnetic order is undecided, since the lowest states are too close to rank with confidence."]}, "run_times": {"relaxation_and_ground_state": ["The learned potential PET-OMat, first guess at the structure, which DFT may not use (10 atoms): 8 s on 4 vCPUs (AMD EPYC).", "r²SCAN single point, 4 runs (10 atoms): from 13 s (288 k-points, light settings) to 40 s (288 k-points, spin-polarised, light settings) on 4 vCPUs (AMD EPYC), summing to 99 s.", "r²SCAN single point, 15 runs (spin-polarised): from 10 s (10 atoms, 324 k-points, light settings) to 2.1 min (40 atoms, 96 k-points, light settings) on 16 vCPUs (AMD EPYC), summing to 8.0 min.", "r²SCAN relaxation, 2 runs (spin-polarised): 24 s (20 atoms, 144 k-points, 4 steps) and 35 s (10 atoms, 288 k-points, 6 steps) on 16 vCPUs (AMD EPYC).", "r²SCAN single point with band energies (20 atoms, 320 k-points, bands at 156 k-points, spin-polarised): 63 s on 16 vCPUs (AMD EPYC).", "Together these used 2.8 vCPU-hours."]}}